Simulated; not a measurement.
{"formula": "K2ScPaTe4", "space_group": "P2/m", "property": "Bader charges", "method": {"name": "r²SCAN+rVV10, with Bader's analysis of the density", "program": "our DFT code", "known_error": "In our tests on over 100 crystals, our DFT code's and VASP's mean charges of an element differed by 0.01 e in the median, and by about 0.3 e at most, in perchlorates, where our DFT code's match a calculation with all the electrons."}, "notes": ["A Bader charge is not an oxidation state: in a salt it's usually smaller, and in an alloy it also counts how the atoms share the space.", "Our own script averages the atoms' charges, and gives any maximum of the density on a bond between two like atoms of a non-metal or metalloid to those atoms.", "Electrons between the atoms, as in an electride, count as an atom's unless the density has a maximum there.", "The values leave out spin–orbit coupling.", "The remaining notes are on the crystal's structure and ground state.", "Few compounds of Pa have been made, so a missing competing phase is likelier than usual.", "A partly filled 5f shell has several states in r²SCAN, and a calculation can end in one that is up to 0.1 eV per atom above the lowest, with another gap and another ranking of the magnetic orders. In our tests, r²SCAN's volumes for metals with moments on uranium, plutonium or americium ran from 6% too small to 15% too large.", "The ground state's moments on protactinium are the spins alone, without the orbital moments that spin–orbit coupling brings. The real moments on protactinium, and their order, may be quite different, and in many such metals they vanish.", "DFT can miss strong correlation in the 5f bands of protactinium, so the real states at the Fermi level may be quite different.", "r²SCAN+rVV10 can give a metal moments that are too large, or that the real one lacks, and can choose the wrong order."], "caution": "The crystal's structure or ground state is in some doubt; see the notes after the results.", "values": {"mean_charges_e": {"K": 0.78, "Sc": 1.67, "Pa": 1.78, "Te": -1.25}, "mean_basin_volumes_Å3": {"K": 22.1, "Sc": 12.6, "Pa": 24.2, "Te": 47.3}}, "structure": {"cell": {"a": 7.606, "b": 4.329, "c": 8.566, "beta": 106.7}, "sites": [["K", "1a", 0, 0, 0], ["K", "1e", 0.5, 0.5, 0], ["Sc", "1f", 0, 0.5, 0.5], ["Pa", "1g", 0.5, 0, 0.5], ["Te", "2m", 0.2231, 0, 0.7055], ["Te", "2n", 0.2484, 0.5, 0.2847]], "relaxed_in": "r²SCAN+rVV10", "starting_structure": "a calculated one from the Alexandria database"}, "ground_state": {"method": "r²SCAN+rVV10", "program": "our DFT code", "energy_above_hull_meV_per_atom": 23, "magnetic_order": "antiferromagnetic", "kind_of_order_is_decided_in_this_method": false}, "notes_on_the_results": {"notes": ["The remaining notes are on the crystal's structure and ground state.", "The magnetic order is undecided, since the lowest states are too close to rank with confidence.", "Spin–orbit coupling takes the ground state's density of states at the Fermi level from 0.32 to 0.39 per eV per atom."]}, "run_times": {"this_property": ["Our DFT code, r²SCAN+rVV10 single point with Bader charges (16 atoms, 168 k-points, spin-polarised): 2.4 min on 16 vCPUs (Intel Xeon)."]}}